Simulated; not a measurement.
{"material": "ZrO2 with Y on 3.12% of the cation sites, Sc on 3.12% of the cation sites and compensating vacancies on 1.56% of the O sites, stress-free", "series": ["ZrO2 with 1 X on cation sites, 1 Sc on cation sites and 1 anion vacancy, in a cell of 32 formula units, stress-free: the element X changes", "ZrO2 with 1 Y on cation sites, 1 X on cation sites and 1 anion vacancy, in a cell of 32 formula units, stress-free: the element X changes", "Fluorite oxides with 1 Y on cation sites, 1 Sc on cation sites and 1 anion vacancy, in a cell of 32 formula units, stress-free: the host changes", "ZrO2 with n Y on cation sites, n Sc on cation sites and n anion vacancies, in a cell of 32 formula units, stress-free: the number n changes"], "method": "Plane-wave PAW DFT in our DFT code, with static nuclei, in a neutral periodic cell of 32 formula units, Zr30YScO63. Structures were searched with the learned potential PET-MAD, which also proposed the steps, and relaxed on r²SCAN+rVV10's forces at the k-point (¼, ¼, ¼). Values in r²SCAN, PBEsol and LDA are each relaxed again in that functional, on its own lattice, and HSE06's are single points on the r²SCAN+rVV10 structures. Energies, gaps and charges are taken on four k-points that include Γ, after a search for lower electronic states, which also tries spin in the main method, and in the others if the gap is narrow. A gap is between the last filled and the first empty level there, a defect's included. The smooth cutoff is centred at 570 eV, or 510 eV in HSE06. The cell's edges are free and its angles held. The polar phase's long axis is a, its polar and spacer layers alternate along b, and its polar axis is c. Space groups are those of the pure oxides. The starting state was tested for a plateau by relaxing its atoms further, towards 0.001 eV/Å, and then its cell if they moved, and any fall of over 0.5 meV per formula unit was kept. The reversed states and any minimum on a route weren't tested so. The cations are in one fixed quasi-random arrangement. Coordinations are Hoppe's effective ones, with their weighted bond lengths. The dopants' and vacancies' sites aren't searched again in the reversed state, so it can differ in energy. Uniform reversal is a climbing elastic band on which the rows of anions along c are held in step, as is the ions' net shift along a and b. The atoms are otherwise free. A barrier is its top over the starting state. That top wasn't tested for a second unstable direction, so a lower way may lie beside it. The polarisation is half the charge that a reversal moves along c, by Berry phases. Those phases, and the images' and the reversed state's energies, are at (¼, ¼, ¼). The steepest slope is the field along c at which the band's own path would run downhill throughout. Nothing is relaxed in a field, so it only estimates the intrinsic coercive field. Real films switch by nuclei and moving walls, at lower fields. The free path holds no atoms, and its barrier depends on the cell's size. It was searched with PET-MAD, on which its way between the saddles rests. The other methods have only the saddle that is highest in the main one.", "known_errors": ["The checks against measurements give mean differences, for r²SCAN+rVV10 unless another method is named. Our marks were set beforehand. A value's is in brackets, and changes between compositions or stresses have to be within 50% of their size, with 80% going the right way.", "The polarisation by the tetragonal route, against spontaneous ones inferred from Y-doped HfO2 films: 12% off on 3 values (mark 20%). This met our marks.", "That polarisation, against √3 times the remanent one of (111) HfO2 films with Ce, Y or Zr: 2.1 times as large on 5 values (mark 20%); the changes are 46% off; 2 of 2 go the right way. This missed our marks. A remanent value counts only the part of a film that is polar and switches.", "The steepest slope of a uniform reversal's energy against its polarisation, on the route where it's least, against the coercive fields along c of (111) HfO2 films with Ce, Y or Zr: 7.7 times as large on 5 values (mark 50%). This missed our marks. Films switch by nuclei and moving walls.", "Barriers have no measured values. Other dopants weren't checked, nor the effects of vacancies or strain.", "VASP's r²SCAN+rVV10 differs by 4% on 22 barriers (of 74 meV per formula unit on average).", "In undoped crystals, on 24 barriers (of 106 meV per formula unit on average), the differences from the RPA are 5% for r²SCAN+rVV10, 7% for r²SCAN, 5% for PBEsol, 9% for LDA and 12% for HSE06.", "The free path is searched twice, the second time harder, and the lower sound one is kept. ", "Our DFT code warns that the Berry phases' mesh is coarse, but 2×2×4 k-points changed 15 polarisations by 0.3% at most.", "Another quasi-random arrangement of the dopants changed 48 uniform barriers by 11% on average, and 37 meV per formula unit at most."], "starting_state": {"r²SCAN+rVV10": {"a_b_c_A": [5.27, 5.071, 5.104], "volume_per_cation_site_A3": 34.1, "by_element": {"Y": {"coordination": 6.8, "bond_A": 2.266, "bader_charge_e": 2.25}, "Zr": {"coordination": 6.7, "bond_A": 2.144, "bader_charge_e": 2.69}, "Sc": {"coordination": 5.8, "bond_A": 2.117, "bader_charge_e": 2.1}, "O": {"coordination": 3.4, "bond_A": 2.145, "bader_charge_e": -1.35}}, "mean_anion_shifts_from_fluorite_A": {"tetragonal_along_a": 0.345, "polar_along_c": 0.271, "antipolar_along_c": 0.265}}, "gap_eV": {"r²SCAN+rVV10": 3.8, "HSE06": 4.94}}, "uniform_reversal": {"by the tetragonal structure": {"motion": "The threefold oxygens go back through their fluorite sites, and the same layers end polar.", "barrier_meV_per_formula_unit": {"r²SCAN+rVV10": 31.2, "r²SCAN": 31.4, "PBEsol": 31.0, "HSE06": 31.5}, "polarisation_uC_per_cm2": {"r²SCAN+rVV10": 49.2, "r²SCAN": 47.4, "PBEsol": 49.9, "LDA": 51.5}, "steepest_slope_as_a_field_there_and_back_MV_per_cm": {"r²SCAN+rVV10": [8.4, 7.4], "r²SCAN": [8.4, 7.3], "PBEsol": [8.4, 7.4], "LDA": [8.9, 8.5]}, "reversed_state's_energy_meV_per_formula_unit": {"r²SCAN+rVV10": 7.8, "r²SCAN": 8.1, "PBEsol": 7.5, "LDA": 7.2}, "r²SCAN+rVV10": {"tetragonal_minimum": "yes", "anions'_mean_travel_against_the_cations_A": 0.54, "effective_charge_of_an_anion_over_that_travel_e": -1.97, "images": {"charge_switched_uC_per_cm2": [0.0, 6.5, 12.6, 18.5, 23.8, 35.5, 47.9, 59.8, 68.5, 75.0, 84.5, 91.7, 98.4], "energy_meV_per_formula_unit": [0.0, 5.2, 15.9, 24.4, 26.9, 17.7, 8.6, 16.9, 27.6, 31.1, 23.9, 12.9, 7.8], "largest_force_left_eV_per_A": 0.03}}, "top": {"r²SCAN+rVV10": {"a_b_c_A": [5.237, 5.095, 5.104], "volume_per_cation_site_A3": 34.05, "by_element": {"Y": {"coordination": 7.0, "bond_A": 2.27, "bader_charge_e": 2.25}, "Zr": {"coordination": 6.4, "bond_A": 2.139, "bader_charge_e": 2.69}, "Sc": {"coordination": 5.7, "bond_A": 2.116, "bader_charge_e": 2.11}, "O": {"coordination": 3.3, "bond_A": 2.141, "bader_charge_e": -1.35}}, "mean_anion_shifts_from_fluorite_A": {"tetragonal_along_a": 0.291, "polar_along_c": -0.133, "antipolar_along_c": -0.107}}, "gap_eV": {"r²SCAN+rVV10": 4.12, "HSE06": 5.25}}}, "with the layers changing roles": {"motion": "The spacer layers turn polar as the polar ones turn into spacers. Halfway is the Pbcn structure, or the tetragonal one where the antipolar shift vanishes.", "barrier_meV_per_formula_unit": {"r²SCAN+rVV10": 35.7, "r²SCAN": 35.2, "PBEsol": 35.4, "HSE06": 35.0}, "polarisation_uC_per_cm2": {"r²SCAN+rVV10": 48.7, "r²SCAN": 46.6, "PBEsol": 49.1, "LDA": 50.9}, "steepest_slope_as_a_field_there_and_back_MV_per_cm": {"r²SCAN+rVV10": [8.3, 6.0], "r²SCAN": [8.7, 6.2], "PBEsol": [8.4, 6.1], "LDA": [10.0, 8.2]}, "reversed_state's_energy_meV_per_formula_unit": {"r²SCAN+rVV10": 17.3, "r²SCAN": 17.0, "PBEsol": 17.8, "LDA": 19.0}, "antipolar_shift_near_halfway_A": {"r²SCAN+rVV10": 0.02, "r²SCAN": 0.02, "PBEsol": 0.02, "LDA": 0.02}, "r²SCAN+rVV10": {"anions'_mean_travel_against_the_cations_A": 0.535, "effective_charge_of_an_anion_over_that_travel_e": -1.97, "images": {"charge_switched_uC_per_cm2": [0.0, 0.9, 3.4, 7.4, 13.2, 19.3, 26.3, 34.0, 41.3, 55.2, 64.6, 72.2, 75.7, 84.9, 91.2, 97.3], "energy_meV_per_formula_unit": [0.0, 0.1, 1.6, 6.9, 17.0, 25.1, 26.7, 20.8, 13.0, 13.8, 26.4, 34.8, 35.7, 28.7, 20.9, 17.3], "largest_force_left_eV_per_A": 0.07}}, "top": {"r²SCAN+rVV10": {"a_b_c_A": [5.242, 5.103, 5.102], "volume_per_cation_site_A3": 34.12, "by_element": {"Y": {"coordination": 7.2, "bond_A": 2.278, "bader_charge_e": 2.25}, "Zr": {"coordination": 6.4, "bond_A": 2.137, "bader_charge_e": 2.69}, "Sc": {"coordination": 5.3, "bond_A": 2.1, "bader_charge_e": 2.1}, "O": {"coordination": 3.3, "bond_A": 2.14, "bader_charge_e": -1.35}}, "mean_anion_shifts_from_fluorite_A": {"tetragonal_along_a": 0.297, "polar_along_c": -0.137, "antipolar_along_c": 0.117}}, "gap_eV": {"r²SCAN+rVV10": 4.11, "HSE06": 5.23}}}, "across the cation planes": {"motion": "The threefold oxygens go on through a plane of cations, by the Pbcm structure. That moves charge the opposite way to the other two routes.", "barrier_meV_per_formula_unit": {"r²SCAN+rVV10": 133.0, "r²SCAN": 143.9, "PBEsol": 135.7, "LDA": 133.7, "HSE06": 163.5}, "polarisation_uC_per_cm2": {"r²SCAN+rVV10": 66.3, "r²SCAN": 67.5, "PBEsol": 66.1, "LDA": 66.3}, "steepest_slope_as_a_field_there_and_back_MV_per_cm": {"r²SCAN+rVV10": [14.9, 14.2], "r²SCAN": [15.5, 15.1], "PBEsol": [15.2, 14.8], "LDA": [15.7, 14.9]}, "reversed_state's_energy_meV_per_formula_unit": {"r²SCAN+rVV10": 2.3, "r²SCAN": 2.3, "PBEsol": 2.2, "LDA": 2.2}, "r²SCAN+rVV10": {"anions'_mean_travel_against_the_cations_A": 0.713, "effective_charge_of_an_anion_over_that_travel_e": -2.01, "images": {"charge_switched_uC_per_cm2": [0.0, 8.1, 18.5, 31.8, 48.2, 66.5, 84.5, 100.6, 114.1, 124.4, 132.5], "energy_meV_per_formula_unit": [0.0, 7.8, 33.9, 75.6, 115.4, 133.0, 115.4, 74.4, 34.1, 9.7, 2.3], "largest_force_left_eV_per_A": 0.07}}, "top": {"r²SCAN+rVV10": {"a_b_c_A": [5.298, 5.025, 5.011], "volume_per_cation_site_A3": 33.35, "by_element": {"Y": {"coordination": 6.6, "bond_A": 2.27, "bader_charge_e": 2.24}, "Zr": {"coordination": 6.1, "bond_A": 2.127, "bader_charge_e": 2.67}, "Sc": {"coordination": 5.0, "bond_A": 2.049, "bader_charge_e": 2.08}, "O": {"coordination": 3.1, "bond_A": 2.115, "bader_charge_e": -1.34}}, "mean_anion_shifts_from_fluorite_A": {"tetragonal_along_a": 0.356, "polar_along_c": 0.618, "antipolar_along_c": 0.618}}, "gap_eV": {"r²SCAN+rVV10": 3.68, "HSE06": 4.76}}}}, "easiest_uniform_route": {"r²SCAN+rVV10": "by the tetragonal structure", "r²SCAN": "by the tetragonal structure", "PBEsol": "by the tetragonal structure", "HSE06": "by the tetragonal structure"}, "lowest_free_path_found": {"search": "PET-MAD relaxed 14 paths, towards 3 reversed states. The one that was kept, by its r²SCAN+rVV10 top, began as the route by the tetragonal structure, taken as a moving front. It has 2 high summits in PET-MAD, of which r²SCAN+rVV10 refined 1.", "barrier_meV_per_formula_unit": {"r²SCAN+rVV10": 27.6, "r²SCAN": 28.2, "PBEsol": 27.3, "LDA": 22.9, "HSE06": 27.9}, "r²SCAN+rVV10": {"barrier_eV_per_cell": 0.88, "barrier_over_the_lowest_uniform_one": 0.88, "rows_of_oxygen_at_the_top": {"under a fifth of the way": 0, "on their way": 5, "over four fifths of the way": 3}}, "top": {"r²SCAN+rVV10": {"a_b_c_A": [5.237, 5.092, 5.107], "volume_per_cation_site_A3": 34.05, "by_element": {"Y": {"coordination": 7.2, "bond_A": 2.284, "bader_charge_e": 2.25}, "Zr": {"coordination": 6.4, "bond_A": 2.14, "bader_charge_e": 2.69}, "Sc": {"coordination": 5.6, "bond_A": 2.108, "bader_charge_e": 2.1}, "O": {"coordination": 3.3, "bond_A": 2.143, "bader_charge_e": -1.35}}, "mean_anion_shifts_from_fluorite_A": {"tetragonal_along_a": 0.293, "polar_along_c": -0.139, "antipolar_along_c": -0.112}}, "gap_eV": {"r²SCAN+rVV10": 4.12, "HSE06": 5.26}}}, "changes": {"from": "ZrO2, stress-free", "the barrier to uniform reversal by the tetragonal structure, in meV per formula unit": {"r²SCAN+rVV10": -11.0, "r²SCAN": -9.4, "PBEsol": -10.5, "HSE06": -9.6, "methods_agree_on_the_sign": "yes"}, "the barrier to uniform reversal with the layers changing roles, in meV per formula unit": "Not compared, as the two cases' bands pass by different structures halfway.", "the barrier to uniform reversal across the cation planes, in meV per formula unit": {"r²SCAN+rVV10": 3.9, "r²SCAN": 1.5, "PBEsol": 0.9, "LDA": 3.0, "HSE06": -0.3, "methods_agree_on_the_sign": "too close to tell"}, "the barrier on the lowest free path found, in meV per formula unit": {"r²SCAN+rVV10": -14.6, "r²SCAN": -12.6, "PBEsol": -14.3, "LDA": -15.4, "HSE06": -13.0, "methods_agree_on_the_sign": "yes", "note": "The two paths differ in kind, as only one has its rows in step at its top."}, "the polarisation that reverses by the tetragonal structure, in μC/cm²": {"r²SCAN+rVV10": -4.5, "r²SCAN": -4.3, "PBEsol": -4.6, "LDA": -4.9, "methods_agree_on_the_sign": "yes"}, "the polarisation that reverses across the cation planes, in μC/cm²": {"r²SCAN+rVV10": -0.2, "r²SCAN": -0.3, "PBEsol": -0.1, "LDA": 0.2, "methods_agree_on_the_sign": "too close to tell"}}, "r²SCAN+rVV10_structure_at_the_top_by_the_tetragonal_structure": {"cell_A": [[10.473, 0.0, 0.0], [0.0, 10.191, 0.0], [0.0, 0.0, 10.209]], "fractional_positions": {"Y": "0.9911 0.0030 0.0259", "Zr": "0.9937 0.0058 0.5273; 0.0141 0.2486 0.2749; 0.0030 0.2520 0.7750; 0.9949 0.5047 0.0304; 0.9936 0.5027 0.5236; 0.0110 0.7479 0.2755; 0.0083 0.7447 0.7790; 0.2582 0.0040 0.2764; 0.2545 0.9986 0.7717; 0.2345 0.2349 0.0101; 0.2400 0.2478 0.5253; 0.2588 0.5062 0.7794; 0.2413 0.7435 0.0306; 0.2409 0.7441 0.5289; 0.4920 0.0039 0.0246; 0.4918 0.0048 0.5271; 0.5113 0.2424 0.2820; 0.5020 0.2492 0.7782; 0.5094 0.5108 0.0162; 0.4922 0.5033 0.5217; 0.5075 0.7437 0.2742; 0.5054 0.7518 0.7723; 0.7629 0.0075 0.2819; 0.7578 0.0044 0.7749; 0.7383 0.2455 0.0300; 0.7420 0.2451 0.5307; 0.7597 0.5052 0.2771; 0.7604 0.5078 0.7768; 0.7444 0.7538 0.0245; 0.7432 0.7464 0.5247", "Sc": "0.2527 0.5161 0.2908", "O": "0.1458 0.1168 0.1485; 0.1080 0.1181 0.3962; 0.1446 0.1131 0.6434; 0.1106 0.1246 0.8923; 0.1057 0.3615 0.1264; 0.1622 0.3651 0.3835; 0.0840 0.3570 0.6250; 0.1585 0.3637 0.8738; 0.1464 0.6123 0.1494; 0.1073 0.6210 0.4020; 0.1457 0.6122 0.6501; 0.1089 0.6165 0.9005; 0.0960 0.8529 0.1332; 0.1693 0.8631 0.3818; 0.0871 0.8593 0.6301; 0.1615 0.8594 0.8797; 0.3910 0.1521 0.1417; 0.3584 0.1359 0.3985; 0.3941 0.1332 0.6490; 0.3541 0.1250 0.8936; 0.4120 0.3946 0.3632; 0.3383 0.3877 0.6328; 0.3993 0.3775 0.9067; 0.3957 0.6104 0.1504; 0.3590 0.6417 0.4029; 0.3960 0.6305 0.6503; 0.3616 0.6318 0.8995; 0.3390 0.8915 0.1262; 0.4213 0.8973 0.3702; 0.3404 0.8868 0.6263; 0.4110 0.8894 0.8753; 0.6406 0.1120 0.1514; 0.6111 0.1134 0.4033; 0.6417 0.1192 0.6531; 0.6008 0.1273 0.9027; 0.5756 0.3599 0.1297; 0.6658 0.3575 0.3783; 0.5832 0.3596 0.6281; 0.6548 0.3743 0.8842; 0.6504 0.6162 0.1433; 0.6063 0.6123 0.3939; 0.6457 0.6149 0.6439; 0.6110 0.6266 0.8922; 0.5802 0.8530 0.1217; 0.6675 0.8544 0.3721; 0.5888 0.8617 0.6274; 0.6565 0.8722 0.8829; 0.8865 0.1459 0.1559; 0.8595 0.1362 0.4053; 0.8944 0.1345 0.6505; 0.8492 0.1394 0.8967; 0.8358 0.3958 0.1226; 0.9156 0.3940 0.3720; 0.8368 0.3906 0.6287; 0.9125 0.3938 0.8773; 0.8986 0.6351 0.1503; 0.8564 0.6342 0.3997; 0.8963 0.6352 0.6485; 0.8583 0.6337 0.9010; 0.8329 0.8899 0.1322; 0.9200 0.8954 0.3732; 0.8334 0.8972 0.6171; 0.9034 0.8843 0.8674"}}, "run_times": ["tighter r²SCAN+rVV10 relaxations of the phases in our DFT code, 12 runs (95 atoms): 53 to 165 s each on 8 vCPUs (AMD EPYC, Intel Xeon).", "one route's r²SCAN+rVV10 relaxations and elastic bands in our DFT code, with starts and steps from PET-MAD, 3 runs (95 atoms): 618 to 2,249 s each on 8 vCPUs (AMD EPYC, Intel Xeon).", "a search for paths with PET-MAD, and its r²SCAN+rVV10 saddles in our DFT code, 2 runs (95 atoms): 1,422 to 2,759 s each on 16 vCPUs (Intel Xeon).", "r²SCAN+rVV10 single points in our DFT code, with a search for lower electronic states and Bader charges (95 atoms): 2,690 s on 8 vCPUs (Intel Xeon).", "the phases, bands and saddle relaxed again in r²SCAN, in our DFT code, with steps from PET-MAD (95 atoms): 2,641 s on 8 vCPUs (Intel Xeon).", "tighter r²SCAN relaxations of the phases in our DFT code (95 atoms): 198 s on 8 vCPUs (AMD EPYC).", "r²SCAN single points in our DFT code, with a search for lower electronic states (95 atoms): 1,606 s on 8 vCPUs (Intel Xeon).", "the phases, bands and saddle relaxed again in PBEsol, in our DFT code, with steps from PET-MAD (95 atoms): 1,379 s on 8 vCPUs (Intel Xeon).", "tighter PBEsol relaxations of the phases in our DFT code (95 atoms): 138 s on 8 vCPUs (AMD EPYC).", "PBEsol single points in our DFT code, with a search for lower electronic states (95 atoms): 315 s on 8 vCPUs (Intel Xeon).", "the phases, bands and saddle relaxed again in LDA, in our DFT code, with steps from PET-MAD (95 atoms): 2,149 s on 8 vCPUs (Intel Xeon).", "tighter LDA relaxations of the phases in our DFT code (95 atoms): 177 s on 8 vCPUs (Intel Xeon).", "LDA single points in our DFT code, with a search for lower electronic states (95 atoms): 146 s on 8 vCPUs (AMD EPYC).", "HSE06 single points in our DFT code, with a search for lower electronic states (95 atoms): 1,822 s on 16 vCPUs (AMD EPYC).", "r²SCAN+rVV10 single points in our DFT code, with a search for lower electronic states and Berry phases (95 atoms): 2,765 s on 8 vCPUs (Intel Xeon).", "r²SCAN single points in our DFT code, with a search for lower electronic states and Berry phases (95 atoms): 1,455 s on 8 vCPUs (AMD EPYC).", "PBEsol single points in our DFT code, with a search for lower electronic states and Berry phases (95 atoms): 711 s on 8 vCPUs (Intel Xeon).", "LDA single points in our DFT code, with a search for lower electronic states and Berry phases (95 atoms): 626 s on 8 vCPUs (Intel Xeon).", "r²SCAN+rVV10 single points in our DFT code, with a search for lower electronic states, 2 runs (95 atoms): 167 to 177 s each on 8 vCPUs (Intel Xeon)."]}